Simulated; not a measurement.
{"title": "HF breaking the Si–Si back bond of (*Si)(*SiH)₂SiH, on Si(110), with one H on each top Si atom", "sort": "cleavage of a back bond", "process": "chemical etching, by neutral molecules or atoms in a vacuum, with no ions, light or solvent", "equation": "(*Si)(*SiH)₂SiH + HF(g) → (*SiH)₂SiHF + *SiH", "notation": "A star marks an atom that is bound to the rest of the solid, a dot a dangling bond, and (g) one molecule or atom in the gas.", "surface": "Si(110), with one H on each top Si atom.", "molecules": ["HF, hydrogen fluoride"], "series": [{"series": "A molecule breaks one of a surface atom's bonds (the proton's relay: none; the surface: Si(110), with one H on each top Si atom; the site: 1; the bond: to *Si (a back bond); the atom's end groups: H; the atom's bonds to the solid: 3)", "what_changes": "the etchant", "here": "HF"}, {"series": "A molecule breaks one of a surface atom's bonds (the etchant: HF; the surface: Si(110), with one H on each top Si atom; the site: 1; the bond: to *Si (a back bond); the atom's end groups: H; the atom's bonds to the solid: 3)", "what_changes": "the proton's relay", "here": "none"}, {"series": "A molecule breaks one of a surface atom's bonds (the etchant: HF; the proton's relay: none; the surface: Si(110), with one H on each top Si atom; the site: 1; the atom's end groups: H; the atom's bonds to the solid: 3; the kind of bond: one to the solid)", "what_changes": "the bond", "here": "to *Si (a back bond)"}, {"series": "A molecule breaks one of a surface atom's bonds (the etchant: HF; the proton's relay: none; the surface: Si(110), with one H on each top Si atom; the site: 1; the bond: to *Si (a back bond); the atom's bonds to the solid: 3)", "what_changes": "the atom's end groups", "here": "H"}, {"series": "A molecule breaks one of a surface atom's bonds (the etchant: HF; the proton's relay: none; the atom's end groups: H; the atom's bonds to the solid: 3; the kind of bond: one to the solid)", "what_changes": "the surface and its site, and where an atom has unlike bonds the one that breaks", "here": "Si(110), with one H on each top Si atom; site 1; (*Si)(*SiH)₂SiH; bond to *Si (a back bond)"}], "method": {"slab": "The slab was cut from the bulk crystal, with 5 atomic layers and an H-capped back. The lowest layer and its H are held. For this record DFT relaxed all but the 24 held atoms of the slab's 84 (Si₆₀H₂₄), in a periodic cell of 11.53 by 10.87 Å at 90° (1.25 nm²) that is 25 Å high. The cell's sides and the held atoms' places were set beforehand, with our DFT code, another plane-wave PAW code.", "dft": "Plane-wave PAW DFT in VASP 6.6.1, with a cutoff of 500 eV, a 2×2 mesh of k-points shifted from Γ by 0.5 and 0.5 of a step, Gaussian smearing of 0.01 eV and a dipole correction. Each gas is one molecule in a box, at the same cutoff. The PAW datasets are VASP's F_GW_new, H_GW and Si, whose projectors are applied in real space on slabs. Structures were converged on r²SCAN+rVV10's own forces, to 0.03 eV/Å unless a doubt says otherwise, by our optimiser, in which a learned potential only chooses the next point. Each energy is then a single point from a fresh start, with its total moment held at a whole number. Where a closed shell on a slab had orbitals that polarise easily, or a narrow gap, a start with opposed moments was tried too, and a triplet if that won, if the gap was narrow or, in r²SCAN+rVV10, if one atom had filled and empty levels close together. A molecule with a small gap was tried at other total moments. Other methods began from r²SCAN+rVV10's moments, and on a slab kept an open shell's total. The lowest state is given, and that search can miss a lower one. The values in HSE06-D3(BJ), rev-vdW-DF2 and RPBE are such single points on r²SCAN+rVV10's structures, and not those methods' own minima or saddles. RPBE has no dispersion term, so can put a state that dispersion binds, as it does a large adsorbed molecule, far too high. Short launches in RPBE start each run, seed its spins, and print the charges of r²SCAN+rVV10's orbitals, which they then hold still. Their energies and forces, of which VASP can warn, aren't used. HSE06's exact exchange is on VASP's coarser grid (PRECFOCK = Fast), which by an estimate puts about 1% of such cases off by 0.02 to 0.05 eV, or over 10% of a small value.", "search": "Paths were searched with the potential PET-MAD (PET-MAD-S 1.6, learned from r²SCAN without spin), with D3(BJ) added. From 1 choice of reacting atoms it relaxed 97 poses with the bonds half made, tried to climb from 3 of them to saddles, and drove the bonds from 10 other starts, and found 11 paths, repeats included. 4 of the lowest paths were then tried in DFT. The record gives one that runs downhill from the gas if there is one, and otherwise the lowest, preferring those without side reactions. Each saddle has a negative curvature in DFT, and was followed down on both sides. A lower path, or another reaction altogether, may exist. Any barrier between the gas and the path's start wasn't searched for in DFT. Beside those counts, a second search from 22 new starts, with another learned potential, offered DFT one further path. The lowest product was also sought by a second search, from new starts.", "clusters": "A value “on a cluster” is the slab's in HSE06-D3(BJ), plus the named method's less HSE06-D3(BJ)'s on H17FSi7, which is cut from each structure around the reacting atoms, with H on its 13 cut bonds. A gas is its own cluster. Those runs are PySCF's, all-electron and scalar-relativistic (X2C), with density fitting and no counterpoise correction. The functionals are in x2c-TZVPPall with added diffuse functions, and the VV10 and rVV10 terms are evaluated on densities that were converged without them. CCSD(T) is on restricted Hartree–Fock orbitals in x2c-TZVPPall, with a frozen core, and without the empty natural orbitals that MP2 and HSE06 hardly fill. MP2 adds those orbitals and the step to x2c-QZVPPall with diffuse functions, without extrapolating. Whatever the cluster leaves out, such as most of a molecule's binding by dispersion, stays the hybrid's. As a test of the cut, the change from r²SCAN+rVV10 to HSE06-D3(BJ) in the barrier differs by 0.01 eV between cluster and slab, or 1% of that value. In six steps of deposition, ωB97M-V's values on a cluster lay a mean 0.07 eV (6%) from its values on the whole slab in our DFT code, mostly binding more, and 0.19 eV (25%) for one adsorption.", "zero_point_terms": "They are harmonic, from the vibrations of 12 atoms at and around the reacting bonds, with all the others held. DFT's are from central differences of 0.03 Å, which soften the turning of an X–H, so that a free H₂'s or HF's reads up to about 200i cm⁻¹. "}, "known_errors": ["Where 17 saddles from the same search were set against experiments, mostly for small molecules on silicon and metals, r²SCAN+rVV10's energy from the gas was off by 0.38 eV on average (70% of their mean size), and too low in 16. Against seven measured activation energies of eliminations from silanes, halodisilanes and germanes in the gas, r²SCAN+rVV10 with zero-point terms was off by 0.18 eV on average (8%), and missed our mark on the changes between like reactions (0.28 eV off, or about 100% of their mean size). On those molecules ωB97M-V (7%) and CCSD(T) (5%) met our marks. The highest step of one atom's removal didn't predict the measured activation energies of eight whole etches of Si and SiO₂, and missed our mark. Three of those, all by halogens or their atoms, had a stage for which no path to a stable product was found, and the other five were off by 0.8 eV on average (about 80%). These checks, and any counts of repeated searches, are from calculations in our DFT code, another code. The quickest 26 of 28 steps that were searched afresh in both codes had the same sort of outcome, though in one a search found only a part of the path. Their r²SCAN+rVV10 barriers and other energies differed by a mean 0.018 eV (under 2%), and by at most 0.05 eV but for two reaction energies (0.13 and 0.28 eV), whose searches probably found different products. The other 2 weren't compared.", "In a random 44 steps with a whole barrier, a harder search from another seed moved that by a mean 0.04 eV (3%), and lowered no highest saddle by over 0.05 eV, but in two it found only a barrier 0.3 or 0.5 eV (5 or 48%) higher. Of eight with a partial or stray path, it lowered one by 1.05 eV (75% of those barriers' mean). Of 11 with no barrier, it gave a saddle in one. ", "Energies are electronic ones, extrapolated to no smearing, with no zero-point, thermal or entropy terms and no spin–orbit coupling. They hold for this slab and coverage, and the slab's size wasn't varied for this case."], "reacting_bonds": {"mechanism_searched": "The reacting Si atom gains F, and the Si atom from which it parts gains H.", "site_and_mechanism": "directly", "bonds_to_form": ["Si49–F85", "Si46–H86"], "bonds_to_break": ["F85–H86", "Si49–Si46"]}, "outcome": "One saddle was found on the path.", "values": [{"quantity": "barrier", "definition": "The energy of the saddle less that of the path's start.", "eV": {"r²SCAN+rVV10": 1.82, "CCSD(T) on a cluster": 2.16, "HSE06-D3(BJ)": 1.97, "rev-vdW-DF2": 1.75, "RPBE": 1.98, "ωB97M-V on a cluster": 2.0}, "agreement": "The slab's 3 methods with dispersion span 0.22 eV, or 12% of r²SCAN+rVV10's value.", "zero_point_term_to_add_eV": {"r²SCAN+rVV10": -0.05}}, {"quantity": "saddle's energy from the gas", "definition": "The energy of the saddle less that of the reactants apart. It's negative where the saddle lies below the gas's level.", "eV": {"r²SCAN+rVV10": 1.69, "CCSD(T) on a cluster": 2.06, "HSE06-D3(BJ)": 1.84, "rev-vdW-DF2": 1.62, "RPBE": 1.98, "ωB97M-V on a cluster": 1.9}, "agreement": "The slab's 3 methods with dispersion agree on the sign, and span 0.22 eV, or 13% of r²SCAN+rVV10's value. RPBE, without dispersion, has the same sign as r²SCAN+rVV10.", "zero_point_term_to_add_eV": {"r²SCAN+rVV10": -0.03}}, {"quantity": "reverse barrier", "definition": "The energy of the saddle less that of the path's end.", "eV": {"r²SCAN+rVV10": 2.34, "CCSD(T) on a cluster": 2.61, "HSE06-D3(BJ)": 2.27, "rev-vdW-DF2": 2.2, "RPBE": 2.32, "ωB97M-V on a cluster": 2.54}, "agreement": "The slab's 3 methods with dispersion span 0.14 eV, or 6% of r²SCAN+rVV10's value.", "zero_point_term_to_add_eV": {"r²SCAN+rVV10": -0.06}}, {"quantity": "adsorption energy", "definition": "The energy of the path's start less that of the reactants apart. It's negative where the gas binds, before it reacts. Only places near the reacting sites were searched.", "eV": {"r²SCAN+rVV10": -0.14, "CCSD(T) on a cluster": -0.1, "HSE06-D3(BJ)": -0.12, "rev-vdW-DF2": -0.13, "RPBE": 0.0, "ωB97M-V on a cluster": -0.1}, "agreement": "The slab's 3 methods with dispersion agree on the sign, and span 0.02 eV, or 14% of r²SCAN+rVV10's value.", "zero_point_term_to_add_eV": {"r²SCAN+rVV10": 0.02}}, {"quantity": "reaction energy", "definition": "The energy of the path's end less that of the reactants apart. It's negative where the step releases energy. The product is the minimum in which this path ends, and may not be the lowest.", "eV": {"r²SCAN+rVV10": -0.65, "CCSD(T) on a cluster": -0.56, "HSE06-D3(BJ)": -0.42, "rev-vdW-DF2": -0.58, "RPBE": -0.34, "ωB97M-V on a cluster": -0.64}, "agreement": "The slab's 3 methods with dispersion agree on the sign, and span 0.23 eV, or 35% of r²SCAN+rVV10's value. RPBE, without dispersion, has the same sign as r²SCAN+rVV10.", "zero_point_term_to_add_eV": {"r²SCAN+rVV10": 0.03}}], "rate_constants": {"about": "log₁₀ of rates in s⁻¹ over one saddle at one site, by harmonic transition-state theory. Each takes its method's energies, and r²SCAN+rVV10's quantum vibrations of the atoms that the zero-point terms cover, with those under 50 cm⁻¹ raised to that. The spread is that of the methods with dispersion. It isn't the whole error, since tunnelling, other paths, anharmonic motion and the other atoms' entropy are left out. None is given where a barrier is too low for the theory, or from a molecule that the method binds by under 3kT. They haven't been checked against measurements, and aren't rates of growth or etching.", "tables": [{"of": "From the gas over the saddle. It's for a free site and an ideal gas at 1 Torr, and holds while adsorbed molecules mostly desorb again. None is given where they would mostly fill the site.", "rates": [{"celsius": 25, "log10_per_second": {"r²SCAN+rVV10": -24.7, "CCSD(T) on a cluster": -30.9, "HSE06-D3(BJ)": -27.3, "rev-vdW-DF2": -23.5, "RPBE": -29.5, "ωB97M-V on a cluster": -28.2}, "spread_in_decades": 7.4}, {"celsius": 250, "log10_per_second": {"r²SCAN+rVV10": -12.6, "CCSD(T) on a cluster": -16.2, "HSE06-D3(BJ)": -14.1, "rev-vdW-DF2": -12.0, "RPBE": -15.4, "ωB97M-V on a cluster": -14.6}, "spread_in_decades": 4.2}, {"celsius": 600, "log10_per_second": {"r²SCAN+rVV10": -6.2, "CCSD(T) on a cluster": -8.3, "HSE06-D3(BJ)": -7.1, "rev-vdW-DF2": -5.8, "RPBE": -7.8, "ωB97M-V on a cluster": -7.4}, "spread_in_decades": 2.5}]}, {"of": "From the path's start over the saddle. The molecule can desorb instead, so this doesn't rank gases by how readily they react.", "rates": [{"celsius": 25, "log10_per_second": {"r²SCAN+rVV10": -18.4, "CCSD(T) on a cluster": -24.0, "HSE06-D3(BJ)": -20.8, "rev-vdW-DF2": -17.1, "RPBE": null, "ωB97M-V on a cluster": -21.4}, "spread_in_decades": 6.9}]}, {"of": "Backwards from the path's end over the saddle.", "rates": [{"celsius": 25, "log10_per_second": {"r²SCAN+rVV10": -25.9, "CCSD(T) on a cluster": -30.6, "HSE06-D3(BJ)": -24.7, "rev-vdW-DF2": -23.6, "RPBE": -25.6, "ωB97M-V on a cluster": -29.3}, "spread_in_decades": 7.0}, {"celsius": 250, "log10_per_second": {"r²SCAN+rVV10": -9.1, "CCSD(T) on a cluster": -11.8, "HSE06-D3(BJ)": -8.4, "rev-vdW-DF2": -7.8, "RPBE": -8.9, "ωB97M-V on a cluster": -11.1}, "spread_in_decades": 4.0}, {"celsius": 600, "log10_per_second": {"r²SCAN+rVV10": -0.2, "CCSD(T) on a cluster": -1.8, "HSE06-D3(BJ)": 0.2, "rev-vdW-DF2": 0.6, "RPBE": -0.1, "ωB97M-V on a cluster": -1.4}, "spread_in_decades": 2.4}]}]}, "notes": ["A separate search over sites and conformers found no product of this equation alone that lies more than 0.05 eV below this path's."], "states": {"about": "All of these are r²SCAN+rVV10's, unless a key names another method. An atom's number is its place in the cell, and a bonded neighbour is any atom within about 1.3 times the sum of the covalent radii, which at a saddle can be a mere contact. Energies count from the surface before the step, with any arriving gas far away. An imaginary wavenumber is from DFT's curvature along a direction that the optimiser's model gave, so its size is roughly a lower limit. Stiff vibrations are the harmonic ones above 1300 cm⁻¹, of the atoms around the reacting bonds alone. A slab's gap and edges are those of the whole thin slab at its k-points, surface states and underside included, so they aren't the material's own. Those points omit Γ, so they can overstate even the slab's gap, and serve only to compare states. Where a molecule has no bound empty level, its LUMO is a state of its box. The dipole is the whole cell's, and is positive where its positive end is on top. Bader's charges are left out where their basins were doubtful, and on a slab with covalent bonds between like atoms, where their signs can mislead. Hirshfeld's are on another scale, and are usually several times smaller. ", "in_order": [{"state": "the surface before the step", "is": "a minimum", "lengths_Å": {"Si49–Si46": 2.35}, "stiff_vibrations_per_cm": [2145, 2145, 2150], "bonded_neighbours_Å": {"Si46": "Si49 2.35, Si28 2.35, Si37 2.35, Si39 2.35", "Si49": "H73 1.49, Si56 2.34, Si58 2.34, Si46 2.35"}, "hirshfeld_charges_e": {"Si46": 0.0, "Si49": 0.07}, "gap_eV": {"r²SCAN+rVV10": 2.07, "HSE06-D3(BJ)": 2.51}, "band_edges_from_the_vacuum_eV": {"r²SCAN+rVV10": {"highest_filled": -5.31, "lowest_empty": -3.23}, "HSE06-D3(BJ)": {"highest_filled": -5.54, "lowest_empty": -3.03}}, "dipole_e_Å": 0.0}, {"state": "the arriving gas", "is": "a molecule of HF", "lengths_Å": {"F85–H86": 0.92}, "stiff_vibrations_per_cm": [4055], "bonded_neighbours_Å": {"F85": "H86 0.92", "H86": "F85 0.92"}, "hirshfeld_charges_e": {"F85": -0.22, "H86": 0.22}, "homo_lumo_gap_eV": {"r²SCAN+rVV10": 9.72, "HSE06-D3(BJ)": 10.73}}, {"state": "the path's start", "is": "a minimum", "energy_eV": -0.14, "lengths_Å": {"Si49–F85": 4.24, "Si46–H86": 4.42, "F85–H86": 0.93, "Si49–Si46": 2.35}, "stiff_vibrations_per_cm": [2101, 2150, 2152, 3896], "bonded_neighbours_Å": {"Si46": "Si49 2.35, Si28 2.35, Si37 2.35, Si39 2.35", "Si49": "H73 1.50, Si56 2.34, Si58 2.34, Si46 2.35", "F85": "H86 0.93", "H86": "F85 0.93"}, "hirshfeld_charges_e": {"Si46": 0.0, "Si49": 0.07, "F85": -0.2, "H86": 0.16}, "gap_eV": {"r²SCAN+rVV10": 2.07, "HSE06-D3(BJ)": 2.51}, "dipole_e_Å": -0.26}, {"state": "the saddle", "is": "a saddle", "energy_eV": 1.69, "lengths_Å": {"Si49–F85": 1.99, "Si46–H86": 1.96, "F85–H86": 1.03, "Si49–Si46": 2.93}, "angles_deg": {"H86–F85–Si49": 83, "Si46–Si49–F85": 71, "F85–H86–Si46": 160, "Si49–Si46–H86": 47}, "imaginary_wavenumber_per_cm": 365, "stiff_vibrations_per_cm": [2100, 2133, 2134, 2150], "bonded_neighbours_Å": {"Si46": "Si28 2.37, Si39 2.37, Si37 2.37", "Si49": "H73 1.50, F85 1.99, Si56 2.33, Si58 2.33", "F85": "H86 1.03, Si49 1.99", "H86": "F85 1.03"}, "hirshfeld_charges_e": {"Si46": -0.04, "Si49": 0.16, "F85": -0.07, "H86": 0.09}, "gap_eV": {"r²SCAN+rVV10": 1.96, "HSE06-D3(BJ)": 2.39}, "dipole_e_Å": -0.05}, {"state": "the path's end", "is": "a minimum", "energy_eV": -0.65, "lengths_Å": {"Si49–F85": 1.62, "Si46–H86": 1.49, "F85–H86": 2.36, "Si49–Si46": 3.89}, "stiff_vibrations_per_cm": [2134, 2135, 2164, 2179], "bonded_neighbours_Å": {"Si46": "H86 1.49, Si28 2.33, Si39 2.34, Si37 2.34", "Si49": "H73 1.49, F85 1.62, Si58 2.37, Si56 2.37", "F85": "Si49 1.62", "H86": "Si46 1.49"}, "hirshfeld_charges_e": {"Si46": 0.06, "Si49": 0.26, "F85": -0.19, "H86": -0.08}, "gap_eV": {"r²SCAN+rVV10": 2.11, "HSE06-D3(BJ)": 2.54}, "dipole_e_Å": -0.09}]}, "structures": {"about": "Positions in Å of the reacting groups and the atoms that hold them, with the vacuum along +z. The minima and saddles are r²SCAN+rVV10's. The slab is periodic in its plane, so two bonded atoms may be printed a cell apart.", "the path's start": "Si28 5.76 4.08 11.04; Si37 3.84 1.35 12.96; Si39 7.69 1.35 12.96; Si46 5.76 2.71 12.96; Si49 5.76 4.09 14.85; Si56 3.84 5.43 14.87; Si58 7.69 5.43 14.87; H73 5.76 3.23 16.08; F85 5.73 1.24 17.99; H86 5.74 1.85 17.29", "the saddle": "Si28 5.77 4.09 11.09; Si37 3.87 1.37 12.96; Si39 7.66 1.37 12.96; Si46 5.77 2.79 13.07; Si49 5.77 4.52 15.44; Si56 3.75 5.54 14.89; Si58 7.79 5.55 14.89; H73 5.76 4.68 16.93; F85 5.77 2.61 16.02; H86 5.77 2.43 15.00", "the path's end": "Si28 5.77 4.08 11.00; Si37 3.84 1.35 12.96; Si39 7.69 1.35 12.96; Si46 5.77 2.67 12.86; Si49 5.77 4.91 16.04; Si56 3.74 5.61 15.02; Si58 7.79 5.61 15.02; H73 5.77 5.56 17.38; F85 5.77 3.33 16.37; H86 5.77 3.61 14.02"}, "run_times": ["search for the step's paths with the learned potential PET-MAD and D3(BJ) (86 atoms): 569 s on 16 vCPUs (Intel Xeon).", "starts for a second search with the learned potential PET-MAD and D3(BJ) (86 atoms): 185 s on 8 vCPUs (AMD EPYC).", "searches for saddles and their ends with a learned potential, and not DFT (86 atoms): 22 s on one shared H100.", "single points on a second search's paths with the learned potential PET-MAD and D3(BJ) (86 atoms): 33 s on 4 vCPUs (AMD EPYC).", "search for the lowest product with the learned potential PET-MAD and D3(BJ) (86 atoms): 129 s on 16 vCPUs (AMD EPYC).", "first guesses at the step's saddles with the learned potential PET-MAD and D3(BJ) (86 atoms): 152 s on 16 vCPUs (AMD EPYC).", "relaxations with a learned potential, and not DFT (86 atoms): 31 s on one shared H100.", "checks of the proposed structures with the learned potential PET-MAD and D3(BJ) (86 atoms): 25 s on 8 vCPUs (AMD EPYC).", "single points of a molecule or a capped cluster in HSE06-D3(BJ), ωB97M-V, r²SCAN+rVV10, in a triple-zeta basis, in PySCF, 5 runs (2 to 25 atoms): 10 to 287 s each on 8 vCPUs (AMD EPYC, Intel Xeon).", "CCSD(T) of a molecule or a capped cluster in a triple-zeta basis, with MP2 in a quadruple-zeta one, in PySCF, 4 runs (23 to 25 atoms): 531 to 962 s each on 16 vCPUs (AMD EPYC).", "CCSD(T) of a molecule or a capped cluster in a triple-zeta basis, with MP2 in a quadruple-zeta one, in PySCF (2 atoms): 10 s on 8 vCPUs (AMD EPYC)."]}